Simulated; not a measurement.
{"formula": "TlInGeF6", "space_group": "P3m1", "property": "electric field gradients and quadrupole couplings", "method": {"name": "r²SCAN", "program": "dft", "known_error": "In our tests on 74 crystals, 83 quadrupole couplings of various elements lay typically 10% from the measured ones, and within 25% four times in five, though small ones can be far off."}, "notes": ["The gradients are for atoms at rest. Vzz is the tensor's principal value of largest size. A coupling is the size of eQVzz/h, for the isotope's tabulated quadrupole moment Q (Stone, IAEA, INDC(NDS)-0833, 2021). A site's number counts its element's sites in the structure's order.", "Spin–orbit coupling is left out, which can move the gradients at and beside Tl and In. In our tests it moved some heavy elements' by next to nothing, and Bi's in Bi₂Se₃ by over half.", "We haven't compared a gradient at Tl with measurement, so the known error doesn't cover it.", "The remaining notes are on the crystal's structure and ground state.", "Without spin–orbit coupling, the gap in r²SCAN of a halide of Tl or Pb is typically about 10% too narrow.", "With spin–orbit coupling a gap in r²SCAN is usually too narrow, so it needn't be nearer the real one than the gap without."], "structure": {"cell": {"a": 5.834, "c": 4.905}, "sites": [["Tl", "1a", 0, 0, 0], ["In", "1b", "1/3", "2/3", 0.4226], ["Ge", "1c", "2/3", "1/3", 0.6698], ["F", "3d", 0.5185, 0.4815, 0.8759], ["F", "3d", 0.8143, 0.1857, 0.4608]], "relaxed_in": "r²SCAN", "starting_structure": "a calculated one from the Alexandria database"}, "values": {"sites": {"Tl": {"Vzz_1e21_V_per_m2": 2.91, "asymmetry": 0.0}, "In": {"Vzz_1e21_V_per_m2": 0.8, "asymmetry": 0.0, "Vzz_axis": "along c", "isotope": "115In", "quadrupole_coupling_size_MHz": 14.9, "highest_NQR_line_MHz": 2.49}, "Ge": {"Vzz_1e21_V_per_m2": 0.92, "asymmetry": 0.0, "isotope": "73Ge", "quadrupole_coupling_size_MHz": 4.38, "highest_NQR_line_MHz": 0.73}, "F1": {"Vzz_1e21_V_per_m2": 12.7, "asymmetry": 0.05}, "F2": {"Vzz_1e21_V_per_m2": 13.0, "asymmetry": 0.18}}}, "ground_state": {"method": "r²SCAN", "program": "dft", "energy_above_hull_meV_per_atom": 81, "magnetic_order": "none"}, "notes_on_the_results": {"notes": ["By Löwdin's projections, In's p orbital along the axis of Vzz holds 0.16 electrons, and the two across it 0.18 each on average. These counts move charge from anions to cations, so they compare only between sites with like neighbours, and to about 0.03 electron. In our tests an imbalance of under 0.2 electron followed the gradient poorly."]}, "run_times": {"this_property": ["r²SCAN single point with electric field gradients (9 atoms, 384 k-points): 27 s on 4 vCPUs (Intel Xeon).", "r²SCAN single point (9 atoms, 384 k-points): 18 s on 4 vCPUs (Intel Xeon).", "Together these used 3.0 vCPU-minutes."]}}